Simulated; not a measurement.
{"formula": "ZnSiSb2", "space_group": "I-42d", "property": "point defect", "of": {"defect": "Si on Zn's site"}, "method": {"name": "HSE06 supercell at one k-point, with the atoms held where r²SCAN+rVV10 left them after a search in PBEsol, and corrected for its size", "program": "VASP 6.6.1, with our DFT code for the band gap and the permittivities, and pydefect 0.10.1 for the correction"}, "notes": ["Charges from +2 to −2 were calculated, in a supercell of 48 atoms whose images lie 11.2 Å apart. There, at one mean-value k-point, away from Γ, VASP relaxed 20 defect structures with PBEsol, and then, with r²SCAN+rVV10, the best at each charge that the defect held. A relaxation stops, often at its first step in the second functional, once it is predicted to gain under 4 meV more in the first or 8 meV in the second, and that gain is counted. One that runs out of steps may have up to 50 meV left. The size correction (after Kumagai and Oba) uses a static permittivity of 14.8 to 15.1 by axis.", "Only the nearest neighbours are listed, so longer bonds may be left out.", "The remaining notes are on the crystal's structure and ground state.", "Without spin–orbit coupling, a narrow gap in r²SCAN+rVV10 of a compound of Sb, Te, Hg or Tl can be too wide as well as too narrow.", "With spin–orbit coupling a gap in r²SCAN+rVV10 is usually too narrow, so it needn't be nearer the real one than the gap without."], "caution": "Some of these results are doubtful; see the notes after them.", "values": {"host_band_gap_eV": 1.18, "stable_charges": [2, 1, 0], "transition_levels": [{"charges": "+2/+1", "above_valence_band_eV": 0.69, "below_conduction_band_eV": 0.49}, {"charges": "+1/0", "above_valence_band_eV": 0.74, "below_conduction_band_eV": 0.44}]}, "structure": {"cell": {"a": 6.038, "c": 11.898}, "sites": [["Zn", "4a", 0, 0, 0], ["Si", "4b", 0, 0, 0.5], ["Sb", "8d", 0.2541, 0.25, 0.125]], "relaxed_in": "r²SCAN+rVV10", "starting_structure": "a calculated one from the Alexandria database"}, "ground_state": {"method": "r²SCAN+rVV10", "program": "our DFT code", "energy_above_hull_meV_per_atom": 40, "magnetic_order": "none"}, "notes_on_the_results": {"notes": ["VASP then ran HSE06 on five of the defect's structures and on the perfect cell, with the atoms held. Those are the states that were stable in r²SCAN or might become so, and the hybrid hasn't tested any other charge. The valence-band top is the perfect cell's highest level, moved by r²SCAN's step from its k-point to the true top, and the gap of 1.2 eV is HSE06's by our DFT code. These values leave out spin–orbit coupling, which narrows the ground state's gap by 0.19 eV.", "As the Fermi level rises through the gap, the defect's charge goes from +2 to +1, then 0. (+2/+1) lies 0.69 eV above the valence-band top and 0.49 eV below the conduction-band bottom. (+1/0) lies 0.74 eV above the valence-band top and 0.44 eV below the conduction-band bottom. No negative state was found to be stable in the gap (though the crossing (0/−1) lies only 0.13 eV inside the conduction band).", "Counting from the valence-band top, the study from r²SCAN+rVV10's energies, in the same gap, has (+2/0) at 0.63 eV.", "At a charge of +2, it has 4 Sb at 2.64 Å, where Zn had 4 Sb at 2.62 Å. At a charge of +1, with one unpaired electron and 57% of the atoms' spin on one Si and two Sb, it has 4 Sb at 2.66 Å, where Zn had 4 Sb at 2.62 Å. At a charge of 0, it has 3 Sb at 2.63 to 2.66 Å, 1 Zn at 2.95 Å and 2 Si at 3.07 to 3.14 Å, where Zn had 4 Sb at 2.62 Å (of which 1 Sb is now 4.05 Å away), and lies 1.7 Å off the site.", "The charge +1 is stable by only 0.03 eV, which is within this method's error, so it may not be stable at all."], "on_the_method": {"known_error": "This sort of defect wasn't checked systematically, but donors' levels deeper than 0.1 eV were 0.3 eV from measured ones on average, and anion vacancies' 0.5 eV."}}, "run_times": {"this_property": ["Our DFT code, r²SCAN single point, 2 runs (8 atoms): 7 s (75 k-points) and 12 s (200 k-points) on 4 vCPUs (AMD EPYC).", "Our DFT code, r²SCAN single point with band energies, 2 runs (8 atoms, 5×5×5 k-mesh): 12 s (bands at 24 k-points) and 17 s (bands at 70 k-points) on 4 vCPUs (AMD EPYC).", "Our DFT code, HSE06 single point with band energies (8 atoms, 75 k-points, bands at 5 k-points): 73 s on 16 vCPUs (Intel Xeon).", "Our DFT code, r²SCAN single point with band energies (8 atoms, 5×5×5 k-mesh, bands at 4 k-points): 13 s on 4 vCPUs (Intel Xeon).", "Our DFT code, r²SCAN DFPT Γ-point phonons, permittivity and Born charges with their ground state (8 atoms, 5×5×5 k-mesh, 9×9×9 k-mesh for the density and further k-points of its own for the field's response): 2.8 min on 16 vCPUs (Intel Xeon).", "pydefect, finite-size charge corrections, 24 runs: 2 to 3 s each on 4 vCPUs (AMD EPYC), summing to 59 s.", "Its runs, timed or not, include those on the perfect crystal, and the semilocal search for the defect's structures."]}}